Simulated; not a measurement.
{"step": "MoI2* + H* → MoI* + HI*", "face": "Mo₃Si(110)", "about": "Part of a network of reactions for the thermal atomic layer deposition of Mo3Si on itself. The slab was cut from the crystal at rev-vdW-DF2's lattice (a = 4.891 Å), and is 6.7 Å thick, with its lowest 44% of atoms held and Si outermost. In rev-vdW-DF2 it had the lowest surface energy of 15 endings of 5 low-index faces that aren't polar, each in its smallest cell, at chemical potentials midway between those of the film's equilibria with its two neighbouring solids. In rev-vdW-DF2's tests of this slab with Cl, CO and an adatom, a finer k-mesh than the energies' moved an energy of adsorption by up to 0.008 eV (0.5%), a wider cell (where the site was the same) by 0.005 eV (0.3%), and more held layers by 0.05 eV (3.1%), where the percentages are of those energies' mean size.", "method": "Plane-wave PAW DFT in our DFT code. rev-vdW-DF2 made the structures and vibrations, from starts that learned potentials proposed, and r²SCAN+rVV10, optB88-vdW and RPBE are single points on those structures. optB88-vdW is close kin to rev-vdW-DF2, so their agreement shows little, and RPBE has no dispersion, so it binds large fragments too weakly. A star marks what is adsorbed. Each fragment is alone in its cell on a clean face, where a film that grows is crowded and rough. Energies are electronic, with no zero-point energy unless they say so. The slab is Mo48Si24, with its lowest 32 atoms held, in a cell of 1.35 nm² by 22.5 Å, with a dipole correction. Its k-mesh is 2×2 shifted for structures and 3×3 shifted for energies, which are extrapolated from a Gaussian smearing of 0.2 eV. Each energy had a search for lower electronic states. rev-vdW-DF2's also tested for a magnet, and the other methods have spin only where it found one. Wavenumbers are with the slab held still, so by the reduced mass the stretch of a bond to one of its atoms is too low, by up to about half where that atom is much the lighter. Reactants and products are each at their lowest found, and apart, from runs that aren't among those timed here. Atoms count as bonded within 1.22 times the sum of their covalent radii plus 0.1 Å, and hollows of different stacking aren't told apart.", "search": "The learned potential PET-MAD began 36 scans and 80 guesses with the bonds half made, and refined the lowest. DFT tried 1 of the lowest paths, and a lower one may exist. Moves between sites and conformers are taken to be faster than the step. One calculator jumped between all these structures, which is the likely cause of any warning on its trajectory's energy.", "known_errors": ["Against 15 barriers of small molecules on Ru, Rh, Ir and NiAl, derived from measurements (three are those of functionals that match molecular beams, one of them RPBE), the mean absolute error was 0.41 eV (46% of the mean size) in rev-vdW-DF2, 0.50 (55%) in r²SCAN+rVV10, 0.35 (39%) in optB88-vdW and 0.16 (18%) in RPBE. On average rev-vdW-DF2 put the 7 from the gas 0.56 eV (77%) too low, the 5 splittings on the surface 0.29 eV (31%) too low and the 3 recombinations 0.28 eV (22%) too high. In rev-vdW-DF2, 29 differences between them of over 0.2 eV (0.87 on average) were 58% off, and 86% had the right sign. So rev-vdW-DF2 missed our pass mark (0.2 eV and 25%, with differences under 50% off and 85% right in sign). RPBE met it. Trends between faces are barely tested. No measured case had a halogen, a precursor or a large ligand, or was on Mo or a silicide.", "In all 26 whole reactions that were checked against tabulated enthalpies (of metal halides, carbonyls and RuO₄), all four methods put the way from the gaseous precursor to the film too far uphill, by a mean 1.6 to 1.9 eV a molecule (47% to 57% of the mean size). Their spread doesn't show this error, and how it's shared among the steps is unknown.", "A random 162 steps were searched again on PET-MAD alone, about three times as hard and from another seed. In rev-vdW-DF2 its top was over 0.1 eV lower (about 14% of a typical barrier) in 24, and that much higher in 11. Only 10 of the lower ones were converged saddles that lead to the products, and those were at most 0.5 eV lower.", "As a test of the program alone, VASP made r²SCAN+rVV10 single points on the same structures for 1099 steps of smaller fragments without spin. Its barriers differed from our DFT code's by a mean 0.004 eV (0.6% of their mean size), and by at most 0.03."], "outcome": "On the lowest proposed path DFT couldn't converge this step's saddle, so the barrier is only an estimate, which may be too high or too low. The top is no stationary point: DFT relaxed it with its reacting coordinates held where PET-MAD's path was highest, and with springs on any other bond within the adsorbate that was about to part. Its distances from the slab were held too, as a first relaxation slid away from that point or was otherwise unsound. ", "reaction_energy_eV": {"rev-vdW-DF2": 1.46, "r²SCAN+rVV10": 1.54, "optB88-vdW": 1.39, "RPBE": 1.11, "range": "0.43 eV, 31% of their mean size (0.15 eV without RPBE)", "signs": "agree"}, "in_rev-vdW-DF2": {"apart": {"MoI2*": "Mo to 5 Mo and 2 Si; I to 1 Mo (×2)", "H*": "H to 3 Mo", "MoI*": "Mo to 3 Mo and 3 Si", "HI*": "I to 1 Mo"}, "at_the_top": {"bonds_to_the_slab_Å": {"Mo1–Mo(s)": [2.41, 2.7, 2.87], "Mo1–Si(s)": [2.54, 2.67, 2.81]}, "own_bonds_Å": {"Mo1–I3": 2.66, "I2–H4": 1.64}, "bader_charge_e": -0.09, "bader_charges_e": {"Mo1": 0.37, "I2": 0.0, "I3": -0.39, "H4": -0.07}, "work_function_eV": {"clean": 4.7, "with_it": 4.87}, "d_band_centre_of_the_bonded_atoms_when_clean_eV": -0.36, "largest_move_of_a_slab_atom_Å": 0.18, "wavenumbers_cm-1": "288i 180i 13i 9 17 32 44 65 135 176 236 1874", "structure_Å": "Mo1 0.00 0.00 0.85; I2 -4.15 -0.72 3.02; I3 1.18 -0.88 3.07; H4 -4.62 -1.71 1.79; Mo(s) 0.52 -1.16 -1.53; Mo(s) -1.53 0.25 -1.57; Mo(s) 1.00 1.61 -0.64; Si(s) 2.52 -0.41 0.08; Si(s) -1.40 2.32 0.10; Si(s) -1.50 -1.89 0.07"}}, "run_times": ["a search for a fragment's poses with the learned potential PET-MAD (75 atoms): 362 s on 16 vCPUs (AMD EPYC).", "a search for a step's saddles with the learned potential PET-MAD (76 atoms): 3,358 s on 16 vCPUs (Intel Xeon).", "rev-vdW-DF2 search for a saddle and its ends in our DFT code, with the learned potential PET-MAD choosing the steps (76 atoms): 900 s on 16 vCPUs (AMD EPYC).", "rev-vdW-DF2 relaxation of a slab in our DFT code (72 atoms): 31 s on 16 vCPUs (AMD EPYC).", "rev-vdW-DF2 single point on a slab in our DFT code, with a search for lower electronic states, 3 runs (72 to 76 atoms): 19 to 336 s each on 16 vCPUs (AMD EPYC).", "r²SCAN+rVV10 single point on a slab in our DFT code, with a search for lower electronic states, 2 runs (72 to 76 atoms): 95 to 193 s each on 16 vCPUs (AMD EPYC).", "optB88-vdW single point on a slab in our DFT code, with a search for lower electronic states, 2 runs (72 to 76 atoms): 30 to 80 s each on 16 vCPUs (AMD EPYC, Intel Xeon).", "RPBE single point on a slab in our DFT code, with a search for lower electronic states, 2 runs (72 to 76 atoms): 39 to 50 s each on 16 vCPUs (AMD EPYC).", "rev-vdW-DF2 relaxation of a held top in our DFT code, with the learned potential PET-MAD choosing the steps (76 atoms): 107 s on 16 vCPUs (AMD EPYC).", "rev-vdW-DF2 force constants of an adsorbate by finite differences in our DFT code (76 atoms): 374 s on 16 vCPUs (AMD EPYC)."]}